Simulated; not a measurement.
{"material": "amorphous Ge₄₃Te₅₇", "family": "infrared chalcogenide glasses", "design": {"base": "Ge", "second": "Te", "second_percent": 57, "third": null, "third_percent": 0, "fourth": null, "fourth_percent": 0}, "nominal_atomic_percent": {"Ge": 43.0, "Te": 57.0}, "method": "One cell of this glass, which learned potentials quenched from the melt and DFT then relaxed. One cell's values scatter about the glass's. The melts were cooled under a load, which was chosen to bring six trial glasses near their measured densities. So fast a quench leaves more disorder than a real glass has, and the composition may really crystallise or unmix. VASP then calculated the cells in r²SCAN+rVV10 at one k-point, without spin. A cell counts as relaxed if no force is over 0.15 eV/Å. A learned potential proposes how the ions follow a strain or a field, and directions in which it slides are pinned. That can leave one cell's modulus a fifth too high. The moduli are Voigt's averages, an upper bound. Neighbours are counted within 0.4 Å of the sum of their covalent radii but not across four-membered rings, and their means are over the atoms. The mean bond length averages each kind of bond's median. The formation energy is from the elements' crystals and molecules, whose runs had their own cutoff and k-meshes, with no correction. The electrons' responses are plain r²SCAN's. The spectrum is of independent electrons on a finer mesh, with the empty bands raised by HSE06's shift. Tauc's line is fitted where α is 100,000 to 400,000 per cm. The index is at 1550 nm, from that spectrum alone. The index leaves out the defects' absorption, below the Tauc gap or under 0.25 eV in r²SCAN. A nearly gapless cell's index can be a fifth from the others'.", "check_against_measurements": {"summary": "Against measurements on chalcogenide films and glasses, this method's mean error, and its root-mean-square error in a change, were: density 3% low and 4% (32 cases, and 1 with no value); Young's modulus 14% low and 20% (32 cases); index 7% high and 11% (18 cases); dielectric constant κ 4% high and 24% (8 cases, and 2 with no value); Tauc gap 22% low and 29% (27 cases). Over amorphous materials of all sorts, they were 1% high and 2% for 50 bond lengths, and 1% high and 13% for 53 coordination numbers. Between like materials the Tauc gap did no better than predicting no change. There were too few cases to judge dielectric constant κ. No formation energy or thermal conductivity was compared.", "properties": {"density": {"bar": "met", "least_change_taken_as_resolved": "10%"}, "Young's modulus": {"bar": "missed, with an error in a change of 20%, against a bar of 13% and 44% for predicting no change", "least_change_taken_as_resolved": "22%"}, "refractive index": {"bar": "missed, with an error in a change of 11%, against a bar of 3.5% and 22% for predicting no change", "least_change_taken_as_resolved": "13%"}, "mean bond length": {"bar": "missed, with an error in a change of 2.7% among films, against a bar of 2% and 22% for predicting no change", "least_change_taken_as_resolved": "4%"}, "mean coordination number": {"bar": "missed, with an error in a change of 13% (15% among films), against a bar of 10% and 69% for predicting no change", "least_change_taken_as_resolved": "17%"}}, "failed": {"Tauc gap, between like materials": "an error in a change of 29%, against a bar of 9% and 24% for predicting no change"}}, "atoms_in_the_cell": {"Ge": 43, "Te": 57}, "density_g_per_cm3": 5.51, "youngs_modulus_gpa": 25.436, "mean_coordination": 2.9, "mean_bond_length_angstrom": 2.704, "formation_energy_ev_per_atom": 0.064, "refractive_index": 4.695, "bulk_modulus_gpa": 20.296, "shear_modulus_gpa": 9.851, "hse06_gap_between_levels_at_gamma_ev": 0.496, "failures": ["It gave no response to a field. Its gap in r²SCAN is under 0.25 eV, which is too narrow for a finite field."], "structure_from_the_learned_potential": {"cubic_cell_side_angstrom": 14.536, "positions_angstrom": {"Ge": [[4.332, 6.397, 9.064], [9.502, 13.887, 7.273], [10.704, 7.498, 0.149], [6.527, 9.505, 8.013], [11.349, 0.853, 3.806], [1.074, 9.121, 6.69], [6.498, 7.955, 2.462], [1.082, 7.891, 12.148], [11.13, 6.522, 7.139], [0.439, 0.176, 4.928], [11.796, 2.538, 9.498], [13.585, 7.901, 3.841], [11.763, 12.466, 12.591], [5.869, 11.39, 1.819], [13.615, 12.558, 1.855], [12.493, 9.322, 14.272], [10.388, 3.94, 12.78], [9.853, 12.031, 1.668], [8.942, 3.087, 6.26], [8.196, 1.526, 10.008], [7.466, 14.301, 3.77], [13.715, 4.577, 6.2], [3.32, 10.38, 7.1], [14.278, 1.63, 1.097], [14.002, 5.515, 0.006], [13.459, 9.899, 7.749], [11.002, 0.341, 12.704], [7.953, 4.927, 13.348], [8.77, 5.427, 2.483], [3.559, 9.937, 4.09], [6.663, 1.286, 12.07], [3.395, 9.75, 9.598], [4.04, 2.437, 8.148], [2.081, 14.182, 8.826], [3.481, 9.153, 0.491], [8.968, 9.486, 7.45], [3.545, 13.87, 13.156], [3.609, 4.486, 11.993], [0.267, 2.255, 6.308], [11.651, 11.39, 10.262], [2.727, 2.734, 13.522], [5.131, 5.041, 5.045], [7.883, 12.717, 9.369]], "Te": [[12.412, 12.36, 7.916], [5.71, 8.759, 10.445], [3.44, 6.882, 13.012], [0.535, 10.157, 4.28], [0.115, 7.904, 0.78], [5.898, 4.355, 7.549], [1.377, 3.927, 1.027], [3.62, 7.585, 2.707], [13.065, 2.779, 3.239], [5.781, 11.992, 7.675], [11.132, 1.549, 6.718], [11.479, 14.212, 1.252], [12.895, 9.065, 10.169], [0.89, 6.553, 5.504], [3.288, 11.669, 1.909], [2.192, 13.279, 6.278], [1.766, 7.687, 9.437], [8.911, 1.528, 13.794], [11.827, 8.783, 5.976], [8.758, 2.113, 3.559], [8.961, 6.992, 8.399], [8.846, 7.394, 12.724], [6.192, 9.595, 14.526], [12.952, 5.32, 8.626], [14.075, 12.073, 13.651], [14.339, 5.376, 11.964], [2.708, 3.01, 5.867], [0.663, 12.111, 9.897], [12.804, 13.271, 4.724], [9.146, 10.442, 10.027], [12.665, 2.355, 12.408], [5.755, 2.847, 3.405], [9.14, 12.684, 4.873], [7.358, 1.056, 7.507], [12.053, 10.311, 2.215], [11.501, 5.0, 0.881], [1.609, 0.37, 2.617], [6.442, 10.29, 4.081], [7.511, 6.288, 4.716], [6.167, 4.254, 11.418], [9.392, 3.84, 9.983], [6.485, 5.326, 0.978], [4.714, 1.475, 0.035], [6.75, 12.911, 11.889], [9.414, 8.05, 2.405], [1.335, 0.814, 12.524], [2.476, 4.124, 9.672], [4.723, 8.036, 6.692], [11.495, 6.382, 11.792], [11.346, 5.017, 5.006], [4.59, 14.266, 10.649], [9.727, 11.202, 13.598], [2.525, 11.058, 11.672], [7.182, 13.589, 1.232], [10.389, 0.036, 10.129], [5.098, 0.441, 4.686], [0.03, 1.377, 8.74]]}}, "structure_relaxed_by_dft": {"cubic_cell_side_angstrom": 14.633, "positions_angstrom": {"Ge": [[4.328, 6.448, 9.173], [9.612, 13.986, 7.29], [10.857, 7.634, 0.313], [6.514, 9.524, 8.029], [11.466, 0.726, 3.645], [1.044, 9.104, 6.683], [6.494, 7.949, 2.517], [1.12, 7.795, 12.229], [11.15, 6.594, 7.095], [0.519, 0.341, 4.987], [11.932, 2.503, 9.32], [13.54, 8.03, 3.759], [11.679, 12.564, 12.639], [5.802, 11.426, 1.828], [13.649, 12.872, 1.654], [12.701, 9.376, 14.316], [10.583, 4.111, 12.777], [9.78, 11.906, 1.752], [9.089, 3.145, 6.289], [8.36, 1.603, 9.978], [7.623, 14.377, 3.834], [13.75, 4.622, 6.115], [3.292, 10.377, 7.097], [14.587, 1.438, 1.188], [14.132, 5.506, 0.049], [13.487, 9.902, 7.774], [10.958, 0.356, 12.682], [8.175, 5.067, 13.435], [8.905, 5.472, 2.647], [3.514, 9.915, 4.071], [6.777, 1.285, 11.943], [3.273, 9.763, 9.619], [4.155, 2.485, 8.31], [1.992, 14.232, 8.951], [3.429, 9.068, 0.509], [8.993, 9.55, 7.483], [3.612, 13.992, 13.218], [3.831, 4.45, 12.239], [0.295, 2.358, 6.471], [11.553, 11.382, 10.364], [2.846, 2.724, 13.769], [5.153, 5.025, 5.164], [7.842, 12.748, 9.189]], "Te": [[12.357, 12.34, 8.054], [5.636, 8.808, 10.455], [3.562, 6.938, 13.071], [0.457, 10.201, 4.33], [0.15, 7.913, 0.829], [5.982, 4.419, 7.702], [1.348, 3.866, 1.132], [3.648, 7.5, 2.725], [13.102, 2.703, 3.179], [5.684, 12.024, 7.607], [11.299, 1.662, 6.772], [11.246, 14.194, 1.254], [13.048, 9.209, 10.281], [0.81, 6.552, 5.287], [3.18, 11.65, 1.894], [2.229, 13.529, 6.406], [1.666, 7.636, 9.505], [8.791, 1.367, 13.766], [11.802, 8.887, 5.948], [8.998, 2.053, 3.631], [8.954, 7.049, 8.372], [9.07, 7.525, 12.851], [6.14, 9.672, 14.589], [13.047, 5.447, 8.539], [14.067, 12.361, 13.593], [14.483, 5.308, 12.074], [2.71, 3.238, 6.149], [0.639, 12.155, 9.952], [13.004, 13.481, 4.776], [9.033, 10.465, 10.085], [12.667, 2.345, 12.754], [5.882, 2.876, 3.543], [9.13, 12.626, 4.993], [7.444, 1.089, 7.546], [12.278, 10.528, 2.136], [11.567, 5.093, 0.861], [1.965, 0.582, 2.83], [6.384, 10.303, 4.094], [7.475, 6.389, 4.747], [6.421, 4.365, 11.528], [9.602, 3.891, 10.018], [6.723, 5.297, 0.939], [4.744, 1.333, 0.215], [6.63, 13.046, 11.637], [9.528, 8.118, 2.521], [1.321, 0.83, 12.833], [2.604, 4.007, 9.987], [4.678, 8.035, 6.734], [11.664, 6.466, 11.86], [11.336, 5.057, 4.972], [4.477, 14.597, 10.526], [9.627, 11.341, 13.69], [2.578, 11.215, 11.695], [7.215, 13.584, 1.309], [10.496, 0.076, 10.129], [5.291, 0.478, 4.819], [0.135, 1.564, 8.993]]}}, "run_times": ["melt and quench on a learned NEP in LAMMPS, and an anneal on PET-MAD-S 1.6, 6 runs (100 atoms): 816 to 1,167 s each on 4 vCPUs (Intel Xeon).", "r²SCAN+rVV10 relaxation in VASP, 4 runs (100 atoms): 527 to 2,730 s each on 16 vCPUs (AMD EPYC, Intel Xeon).", "r²SCAN response to a field in VASP, with no result: 60 s on 16 vCPUs (Intel Xeon).", "r²SCAN+rVV10 elastic constants in VASP, 4 runs (100 atoms): 691 to 1,778 s each on 16 vCPUs (AMD EPYC, Intel Xeon).", "HSE06 levels in VASP, 3 runs (100 atoms): 201 to 229 s each on 16 vCPUs (AMD EPYC, Intel Xeon).", "r²SCAN optical spectrum in VASP, 3 runs (100 atoms): 415 to 904 s each on 16 vCPUs (AMD EPYC).", "r²SCAN response to a field in VASP, 2 runs (100 atoms): 3,128 to 3,292 s each on 16 vCPUs (AMD EPYC).", "r²SCAN+rVV10 force constants in VASP, 2 runs (100 atoms): 483 to 620 s each on 16 vCPUs (AMD EPYC)."]}